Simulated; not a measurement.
{"formula": "Ti3MoIr", "space_group": "Cmcm", "property": "orbital make-up of the electronic states", "method": {"name": "r²SCAN, with Löwdin's projections of the states", "program": "our DFT code", "known_error": "In our tests on 61 crystals, our DFT code and VASP agreed within 0.05 eV on a centre and 1 point on a share nine times in ten, but another choice of orbitals often changes a share by 10 to 60% of itself, and typically moves a centre by 0.1 eV, or by 0.3 for an early metal's d and 0.7 for a metal's p."}, "notes": ["Our DFT code projects the states on free atoms' orbitals, made orthogonal by Löwdin's method, and our own script averages over energy, so counts and shares are approximate.", "A shell's centre is the mean energy of the middle 80% of its filled states, over all its element's atoms, and its marks are the means around their 10% and 90% points. Its count includes its share of the bonds, so a formally empty shell has one too.", "Energies are from the Fermi level, and states are counted down to −12 eV, or −17 for Ti 3d and Mo 4d. A shell may have gaps between its marks, so its centre is a mean and needn't be a level. Weight in a distant band can pull a mark far out, and the centre too.", "Densities of states are of both spins, and are converged to about 5%, except beside narrow peaks and in dips. Those at the Fermi level are averaged over about 0.1 eV, so beside a steep edge they take in its tail.", "The rest of the states lies in shells that aren't named, such as most elements' outer s, or in no orbital, as between the atoms. Most metals' empty p shells aren't projected on, so their neighbours' counts and shares take in part of that weight.", "These states are calculated without spin–orbit coupling, which would split Ir 5d.", "The remaining notes are on the crystal's structure and ground state.", "r²SCAN can give a metal moments that are too large, or that the real one lacks, and can choose the wrong order."], "values": {"filled_shells": {"Ti 3d": {"electrons_per_atom": 2.8, "centre_eV": -1.8, "lower_mark_eV": -4.0, "upper_mark_eV": -0.4}, "Mo 4d": {"electrons_per_atom": 5.6, "centre_eV": -1.69, "lower_mark_eV": -4.1, "upper_mark_eV": -0.5}, "Ir 5d": {"electrons_per_atom": 7.9, "centre_eV": -3.49, "lower_mark_eV": -4.3, "upper_mark_eV": -1.7}}, "states_at_the_fermi_level_per_eV_per_atom": 0.35, "mean_states_per_eV_per_atom_in_ranges_from_the_fermi_level": {"−1.5 to 0 eV": 1.26, "−0.3 to 0 eV": 0.64, "0 to 0.3 eV": 0.49, "0 to 1.5 eV": 0.74}, "shares_at_the_fermi_level_percent": {"Ti 3d": 58, "Mo 4d": 12, "Ir 5d": 5, "the rest": 24}, "states_at_the_fermi_level_per_eV_per_atom_of_its_element": {"Ti 3d": 0.34, "Mo 4d": 0.22, "Ir 5d": 0.094}}, "structure": {"cell": {"a": 4.439, "b": 15.83, "c": 4.44}, "sites": [["Ti", "4c", 0, 0.0589, 0.25], ["Ti", "4c", 0, 0.2499, 0.25], ["Ti", "4c", 0, 0.4406, 0.25], ["Mo", "4c", 0, 0.8499, 0.25], ["Ir", "4c", 0, 0.6501, 0.25]], "relaxed_in": "r²SCAN", "starting_structure": "a calculated one from the Alexandria database"}, "ground_state": {"method": "r²SCAN", "program": "our DFT code", "energy_above_hull_meV_per_atom": 0, "magnetic_order": "antiferromagnetic"}, "notes_on_the_results": {"notes": ["Within 1.5 eV of the Fermi level the density of states, per eV and atom and averaged over about 0.1 eV, is highest (1.74) at −1.25 eV. It stays above half of that from −1.58 to −0.28 eV, which reaches beyond those 1.5 eV. Within 1.5 eV of the Fermi level it is lowest (0.34) at +0.05 eV."]}, "run_times": {"this_property": ["Our DFT code, r²SCAN single point with density of states, 2 runs (20 atoms, 192 k-points, 1,125-point k-mesh for the density of states, spin-polarised): 1.8 to 3.0 min each on 16 vCPUs (AMD EPYC)."]}}